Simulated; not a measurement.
{"material": "SrSnO₃/Ca₀.₅Pb₀.₅SnO₃ on SrSnO₃(001)", "family": "junctions of perovskite oxides", "design": {"substrate": "SrSnO3", "face": "001", "first": "SrSnO3", "second": "Ca0.5Pb0.5SnO3"}, "junction": "SrSnO₃/Ca₀.₅Pb₀.₅SnO₃ on SrSnO₃(001)", "structure": "perovskite", "substrate": "SrSnO₃", "face": "(001)", "method": {"program": "dft", "version": "0.2.0 for most permittivities and relaxations of superlattices", "settings": "PAW at 520 eV. Each layer is relaxed in r²SCAN as a strained bulk crystal. Its band edges are those of a dielectric-dependent hybrid, which is PBE0 with its share of exact exchange set once to the inverse of the layer's electronic permittivity in r²SCAN. r²SCAN adds the shifts from a finer k-mesh and from spin–orbit coupling. The potentials at the atoms of an r²SCAN superlattice line up the two layers, whose middles are held while the interfaces relax, and the barriers are the mean of its two interfaces'."}, "check_against_measurements": {"summary": "The barrier for holes was compared with five measured junctions (Schafranek et al., 2011; Treske et al., 2015; Baniecki et al., 2017; Kim et al., 2019; Hoffmann et al., 2026), which are too few for a verdict. Two of the five are photoemission values that their authors think 0.3 and 0.4 eV too small, and two more junctions were left out since laboratories disagree. Its mean error was 0.58 eV in a value, more than the measured values' mean size of 0.34 eV, and 0.43 eV in a change between two junctions, which beats predicting no change (0.73 eV) only through one of the five. Two barriers calculated as 1.1 eV were measured as 0.16 and 0.30 eV, and one calculated as −0.54 eV as 0.15 eV. HSE06, which hadn't been chosen beforehand, did better on the same five, with 0.37 eV in a value and 0.16 eV in a change. The barrier for electrons did worse than predicting no change, with a mean error of 1.2 eV on six junctions, whose values were derived from valence offsets and gaps, or from tunnelling fits that their authors call underestimates (Kim et al., 2017 and 2019; Cho et al., 2021). Alloys and the gaps are unchecked.", "properties": {"barrier for holes": {"bar": "missed, with too few cases, an error in a change of 0.43 eV, against a bar of 0.35 and 0.73 for predicting no change, and an error in a value of 0.58 eV, against a bar of 0.17", "least_change_taken_as_resolved": "0.75 eV"}}, "failed": {"barrier for electrons": "an error in a change of 0.83 eV, against a bar of 0.13 and 0.27 for predicting no change"}}, "warnings": "An alloy is one small ordered cell, the interfaces are undoped, and the atoms don't vibrate. Whether a layer could be grown, or would relax its strain, separate or take another structure, is untested. Each bulk layer keeps a centre of inversion, so a ferroelectric is calculated unpolarised. The superlattice's free planes can polarise. In five junctions with a titanate, barring their moves in the plane changed the r²SCAN line-up by up to 0.05 eV. Relaxed in the DFT code's r²SCAN, eleven alloys' lattice constants lay from 0.1% below to 0.8% above the interpolated ones, so an alloy's strains can be out by that much. Two B cations in equal amounts are in rock-salt order, whose gap may be far from a random alloy's. The layers share an AO plane at one interface and a BO₂ plane at the other, and the barriers are the mean of the two. Those planes leave no charge even where the cations' valences differ, so any electron gas is left out.", "definitions": "The barrier for electrons is the second layer's conduction edge less the first's, and that for holes is the first's valence edge less the second's. Of the four methods, the last is the result, and the only one that the check against measurements speaks of. The substrate only sets the lattice in the plane. Strain is positive under tension, against a lattice that in an alloy is interpolated linearly between calculated ones.", "barriers_from_the_first_layer_into_the_second_eV": {"r²SCAN": {"electrons": 0.395, "holes": -0.791}, "HSE06": {"electrons": 0.431, "holes": -1.085}, "dielectric-dependent hybrid": {"electrons": 0.326, "holes": -1.309}, "that hybrid with spin–orbit coupling": {"electrons": 0.31, "holes": -1.318}}, "calculated_alignment": "staggered (type II)", "layers": [{"material": "SrSnO₃", "is_an_ordered_model_of_an_alloy": false, "strains_along_the_cell_vectors_in_the_plane_percent": [0.0, 0.0], "principal_strains_in_the_plane_percent": [0.0, 0.0], "strain_along_the_growth_percent": -0.06, "mean_bonds_A": {"Sn–O": 2.06}, "mean_B_O_B_angles_degrees": {"in the plane": 158.3, "across the plane": 158.1}, "electronic_permittivity_r2scan": 3.98, "share_of_exact_exchange": 0.251, "orbitals_of_the_edges_r2scan": {"valence": {"O 2p": 0.992, "Sr 4p": 0.006}, "conduction": {"O 2s": 0.236, "O 2p": 0.208, "Sn 5s": 0.456, "Sr 4s": 0.007, "Sr 5s": 0.092}}, "gap_eV": {"r²SCAN": 2.631, "HSE06": 3.542, "dielectric-dependent hybrid": 4.276, "that hybrid with spin–orbit coupling": 4.281}, "structure_before_relaxing_A": {"symbols": ["O", "O", "O", "O", "O", "O", "O", "O", "O", "O", "O", "O", "Sn", "Sn", "Sn", "Sn", "Sr", "Sr", "Sr", "Sr"], "cell": [[5.723, 0.0, 0.0], [0.0, 5.723, 0.0], [0.0, 0.0, 8.094]], "positions": [[1.287675, 1.573825, -0.202339], [4.149175, 1.287675, 0.202339], [1.573825, 4.435325, -0.202339], [4.435325, 4.149175, 0.202339], [0.286166, 0.0, 2.0235], [2.575334, 2.8615, 2.0235], [1.287675, 1.573825, 4.249339], [4.149175, 1.287675, 3.844661], [1.573825, 4.435325, 4.249339], [4.435325, 4.149175, 3.844661], [-0.286166, 0.0, 6.0705], [3.147666, 2.8615, 6.0705], [0.0, 0.0, 0.0], [2.8615, 2.8615, 0.0], [0.0, 0.0, 4.047], [2.8615, 2.8615, 4.047], [2.8615, 0.0, 2.0235], [0.0, 2.8615, 2.0235], [2.8615, 0.0, 6.0705], [0.0, 2.8615, 6.0705]]}, "structure_after_relaxing_A": {"symbols": ["O", "O", "O", "O", "O", "O", "O", "O", "O", "O", "O", "O", "Sn", "Sn", "Sn", "Sn", "Sr", "Sr", "Sr", "Sr"], "cell": [[5.723, 0.0, 0.0], [0.0, 5.723, 0.0], [0.0, 0.0, 8.089537]], "positions": [[1.243903, 1.615774, 7.803698], [4.105403, 1.245726, 0.285839], [1.617597, 4.477274, 7.803698], [4.479097, 4.107226, 0.285839], [0.38416, 0.076092, 2.022384], [2.47734, 2.937592, 2.022384], [1.243903, 1.615774, 4.330608], [4.105403, 1.245726, 3.758929], [1.617597, 4.477274, 4.330608], [4.479097, 4.107226, 3.758929], [5.33884, -0.076092, 6.067153], [3.24566, 2.785408, 6.067153], [0.0, 0.0, -0.0], [2.8615, 2.8615, -0.0], [-0.0, 0.0, 4.044769], [2.8615, 2.8615, 4.044769], [2.892675, -0.151391, 2.022384], [-0.031175, 2.710109, 2.022384], [2.830325, 0.151391, 6.067153], [0.031175, 3.012891, 6.067153]]}}, {"material": "Ca₀.₅Pb₀.₅SnO₃", "is_an_ordered_model_of_an_alloy": true, "strains_along_the_cell_vectors_in_the_plane_percent": [0.83, 0.83], "principal_strains_in_the_plane_percent": [0.83, 0.83], "strain_along_the_growth_percent": -0.63, "mean_bonds_A": {"Sn–O": 2.073}, "mean_B_O_B_angles_degrees": {"in the plane": 153.7, "across the plane": 150.9}, "electronic_permittivity_r2scan": 4.73, "share_of_exact_exchange": 0.211, "orbitals_of_the_edges_r2scan": {"valence": {"O 2s": 0.005, "O 2p": 0.725, "Sn 5p": 0.007, "Pb 6s": 0.255, "Pb 6p": 0.005}, "conduction": {"O 2s": 0.139, "O 2p": 0.286, "Sn 5s": 0.497, "Ca 4s": 0.023, "Pb 6s": 0.05}}, "gap_eV": {"r²SCAN": 2.235, "HSE06": 2.888, "dielectric-dependent hybrid": 3.293, "that hybrid with spin–orbit coupling": 3.274}, "structure_before_relaxing_A": {"symbols": ["O", "O", "O", "O", "O", "O", "O", "O", "O", "O", "O", "O", "Sn", "Sn", "Sn", "Sn", "Ca", "Pb", "Ca", "Pb"], "cell": [[5.723, 0.0, 0.0], [0.0, 5.723, 0.0], [0.0, 0.0, 7.987382]], "positions": [[1.287675, 1.573825, -0.199686], [4.149175, 1.287675, 0.199686], [1.573825, 4.435325, -0.199686], [4.435325, 4.149175, 0.199686], [0.286147, 0.0, 1.996845], [2.575353, 2.8615, 1.996845], [1.287675, 1.573825, 4.193377], [4.149175, 1.287675, 3.794004], [1.573825, 4.435325, 4.193377], [4.435325, 4.149175, 3.794004], [-0.286147, 0.0, 5.990536], [3.147647, 2.8615, 5.990536], [0.0, 0.0, 0.0], [2.8615, 2.8615, 0.0], [0.0, 0.0, 3.993691], [2.8615, 2.8615, 3.993691], [2.8615, 0.0, 1.996845], [0.0, 2.8615, 1.996845], [2.8615, 0.0, 5.990536], [0.0, 2.8615, 5.990536]]}, "structure_after_relaxing_A": {"symbols": ["O", "O", "O", "O", "O", "O", "O", "O", "O", "O", "O", "O", "Sn", "Sn", "Sn", "Sn", "Ca", "Pb", "Ca", "Pb"], "cell": [[5.723, 0.0, 0.0], [0.0, 5.723, 0.0], [0.0, 0.0, 7.976576]], "positions": [[1.26297, 1.591361, 7.618139], [4.04474, 1.193668, 0.390305], [1.67826, 4.529332, 7.586271], [4.46003, 4.131639, 0.358437], [0.552563, 0.016886, 1.994144], [2.433128, 3.086528, 1.994144], [1.26297, 1.591361, 4.346725], [4.04474, 1.193668, 3.597983], [1.67826, 4.529332, 4.378593], [4.46003, 4.131639, 3.629851], [5.170437, -0.016886, 5.982432], [3.289872, 2.636472, 5.982432], [0.0, -0.0, 0.0], [2.8615, 2.8615, 0.0], [0.0, -0.0, 3.988288], [2.8615, 2.8615, 3.988288], [2.919004, -0.229015, 1.994144], [-0.072007, 2.737312, 1.994144], [2.803996, 0.229015, 5.982432], [0.072007, 2.985688, 5.982432]]}}], "superlattice": {"thicknesses_A": {"Ca₀.₅Pb₀.₅SnO₃": 21.9, "SrSnO₃": 26.3}, "atoms_held": [1, 3, 6, 8, 11, 14, 17, 20, 23, 26, 29, 31, 34, 36, 39, 42, 45, 48, 51, 53, 56, 59, 63, 66, 70, 73, 76, 79, 82, 85, 89, 92, 95, 98, 102, 105, 108, 111, 115, 118], "structure_before_relaxing_A": {"symbols": ["O", "O", "O", "O", "O", "O", "O", "O", "O", "O", "O", "O", "O", "O", "O", "O", "O", "O", "O", "O", "O", "O", "O", "O", "O", "O", "O", "O", "O", "O", "O", "O", "O", "Sn", "Sn", "Sn", "Sn", "Sn", "Sn", "Sn", "Sn", "Sn", "Sn", "Sn", "Ca", "Ca", "Ca", "Pb", "Pb", "Pb", "Ca", "Ca", "Pb", "Pb", "Pb", "O", "O", "O", "O", "O", "O", "O", "O", "O", "O", "O", "O", "O", "O", "O", "O", "O", "O", "O", "O", "O", "O", "O", "O", "O", "O", "O", "O", "O", "O", "O", "O", "O", "O", "O", "O", "O", "O", "O", "Sn", "Sn", "Sn", "Sn", "Sn", "Sn", "Sn", "Sn", "Sn", "Sn", "Sn", "Sn", "Sn", "Sr", "Sr", "Sr", "Sr", "Sr", "Sr", "Sr", "Sr", "Sr", "Sr", "Sr", "Sr", "Sr"], "cell": [[5.723, 0.0, 0.0], [0.0, 5.723, 0.0], [0.0, 0.0, 48.226579]], "positions": [[1.26297, 1.591361, 47.868142], [1.26297, 1.591361, 7.618139], [1.26297, 1.591361, 15.594715], [4.04474, 1.193668, 8.366881], [4.04474, 1.193668, 16.343457], [1.67826, 4.529332, 47.836274], [1.67826, 4.529332, 7.586271], [1.67826, 4.529332, 15.562847], [4.46003, 4.131639, 8.335013], [4.46003, 4.131639, 16.311589], [0.552563, 0.016886, 1.994144], [0.552563, 0.016886, 9.97072], [0.552563, 0.016886, 17.947296], [2.433128, 3.086528, 1.994144], [2.433128, 3.086528, 9.97072], [2.433128, 3.086528, 17.947296], [1.26297, 1.591361, 4.346725], [1.26297, 1.591361, 12.323301], [1.26297, 1.591361, 20.299877], [4.04474, 1.193668, 3.597983], [4.04474, 1.193668, 11.574559], [4.04474, 1.193668, 19.551135], [1.67826, 4.529332, 4.378593], [1.67826, 4.529332, 12.355169], [1.67826, 4.529332, 20.331745], [4.46003, 4.131639, 3.629851], [4.46003, 4.131639, 11.606427], [4.46003, 4.131639, 19.583003], [5.170437, 5.706114, 5.982432], [5.170437, 5.706114, 13.959008], [3.289872, 2.636472, 5.982432], [3.289872, 2.636472, 13.959008], [3.289872, 2.636472, 21.935584], [0.0, 0.0, 0.0], [0.0, 0.0, 7.976576], [0.0, 0.0, 15.953152], [2.8615, 2.8615, 7.976576], [2.8615, 2.8615, 15.953152], [0.0, 0.0, 3.988288], [0.0, 0.0, 11.964864], [0.0, 0.0, 19.94144], [2.8615, 2.8615, 3.988288], [2.8615, 2.8615, 11.964864], [2.8615, 2.8615, 19.94144], [2.919004, 5.493985, 1.994144], [2.919004, 5.493985, 9.97072], [2.919004, 5.493985, 17.947296], [5.650993, 2.737312, 1.994144], [5.650993, 2.737312, 9.97072], [5.650993, 2.737312, 17.947296], [2.803996, 0.229015, 5.982432], [2.803996, 0.229015, 13.959008], [0.072007, 2.985688, 5.982432], [0.072007, 2.985688, 13.959008], [0.072007, 2.985688, 21.935584], [1.243903, 1.615774, 23.672129], [1.243903, 1.615774, 31.761666], [1.243903, 1.615774, 39.851203], [4.105403, 1.245726, 24.243807], [4.105403, 1.245726, 32.333344], [4.105403, 1.245726, 40.422881], [4.105403, 1.245726, 0.285839], [1.617597, 4.477274, 23.672129], [1.617597, 4.477274, 31.761666], [1.617597, 4.477274, 39.851203], [4.479097, 4.107226, 24.243807], [4.479097, 4.107226, 32.333344], [4.479097, 4.107226, 40.422881], [4.479097, 4.107226, 0.285839], [0.38416, 0.076092, 25.980352], [0.38416, 0.076092, 34.069889], [0.38416, 0.076092, 42.159426], [2.47734, 2.937592, 25.980352], [2.47734, 2.937592, 34.069889], [2.47734, 2.937592, 42.159426], [1.243903, 1.615774, 28.288576], [1.243903, 1.615774, 36.378113], [1.243903, 1.615774, 44.46765], [4.105403, 1.245726, 27.716897], [4.105403, 1.245726, 35.806434], [4.105403, 1.245726, 43.895971], [1.617597, 4.477274, 28.288576], [1.617597, 4.477274, 36.378113], [1.617597, 4.477274, 44.46765], [4.479097, 4.107226, 27.716897], [4.479097, 4.107226, 35.806434], [4.479097, 4.107226, 43.895971], [5.33884, 5.646908, 21.935584], [5.33884, 5.646908, 30.025121], [5.33884, 5.646908, 38.114658], [5.33884, 5.646908, 46.204195], [3.24566, 2.785408, 30.025121], [3.24566, 2.785408, 38.114658], [3.24566, 2.785408, 46.204195], [0.0, -0.0, 23.957968], [0.0, -0.0, 32.047505], [0.0, -0.0, 40.137042], [2.8615, 2.8615, 23.957968], [2.8615, 2.8615, 32.047505], [2.8615, 2.8615, 40.137042], [2.8615, 2.8615, -0.0], [0.0, -0.0, 28.002737], [0.0, -0.0, 36.092274], [0.0, -0.0, 44.181811], [2.8615, 2.8615, 28.002737], [2.8615, 2.8615, 36.092274], [2.8615, 2.8615, 44.181811], [2.892675, 5.571609, 25.980352], [2.892675, 5.571609, 34.069889], [2.892675, 5.571609, 42.159426], [5.691825, 2.710109, 25.980352], [5.691825, 2.710109, 34.069889], [5.691825, 2.710109, 42.159426], [2.830325, 0.151391, 21.935584], [2.830325, 0.151391, 30.025121], [2.830325, 0.151391, 38.114658], [2.830325, 0.151391, 46.204195], [0.031175, 3.012891, 30.025121], [0.031175, 3.012891, 38.114658], [0.031175, 3.012891, 46.204195]]}, "structure_after_relaxing_A": {"symbols": ["O", "O", "O", "O", "O", "O", "O", "O", "O", "O", "O", "O", "O", "O", "O", "O", "O", "O", "O", "O", "O", "O", "O", "O", "O", "O", "O", "O", "O", "O", "O", "O", "O", "Sn", "Sn", "Sn", "Sn", "Sn", "Sn", "Sn", "Sn", "Sn", "Sn", "Sn", "Ca", "Ca", "Ca", "Pb", "Pb", "Pb", "Ca", "Ca", "Pb", "Pb", "Pb", "O", "O", "O", "O", "O", "O", "O", "O", "O", "O", "O", "O", "O", "O", "O", "O", "O", "O", "O", "O", "O", "O", "O", "O", "O", "O", "O", "O", "O", "O", "O", "O", "O", "O", "O", "O", "O", "O", "O", "Sn", "Sn", "Sn", "Sn", "Sn", "Sn", "Sn", "Sn", "Sn", "Sn", "Sn", "Sn", "Sn", "Sr", "Sr", "Sr", "Sr", "Sr", "Sr", "Sr", "Sr", "Sr", "Sr", "Sr", "Sr", "Sr"], "cell": [[5.723, 0.0, 0.0], [0.0, 5.723, 0.0], [0.0, 0.0, 48.226579]], "positions": [[1.225944, 1.616004, 47.876732], [1.26297, 1.591361, 7.618139], [1.258239, 1.596677, 15.591963], [4.04474, 1.193668, 8.366881], [4.041813, 1.188406, 16.340299], [1.609085, 4.466522, 47.882732], [1.67826, 4.529332, 7.586271], [1.683454, 4.533786, 15.565988], [4.46003, 4.131639, 8.335013], [4.46442, 4.128863, 16.308247], [0.540917, 0.016766, 1.999104], [0.552563, 0.016886, 9.97072], [0.544821, 0.022257, 17.934006], [2.444171, 3.07666, 1.995383], [2.433128, 3.086528, 9.97072], [2.438629, 3.068211, 17.933889], [1.258545, 1.594944, 4.343899], [1.26297, 1.591361, 12.323301], [1.255681, 1.591004, 20.27281], [4.037368, 1.186095, 3.596942], [4.04474, 1.193668, 11.574559], [4.044297, 1.191494, 19.58376], [1.679978, 4.53142, 4.371289], [1.67826, 4.529332, 12.355169], [1.614485, 4.469024, 20.257343], [4.460887, 4.131613, 3.624903], [4.46003, 4.131639, 11.606427], [4.422618, 4.155419, 19.595193], [5.169507, 5.706231, 5.983471], [5.170437, 5.706114, 13.959008], [3.289789, 2.636096, 5.982018], [3.289872, 2.636472, 13.959008], [3.249562, 2.772625, 21.952906], [0.007751, 0.004632, 0.006346], [0.0, 0.0, 7.976576], [-0.001598, 0.00295, 15.946779], [2.8615, 2.8615, 7.976576], [2.865413, 2.858861, 15.947774], [-0.004514, 0.003519, 3.990685], [0.0, 0.0, 11.964864], [0.003356, -0.004019, 19.923416], [2.865848, 2.858334, 3.988067], [2.8615, 2.8615, 11.964864], [2.849482, 2.850805, 19.93243], [2.913524, 5.483806, 2.000359], [2.919004, 5.493985, 9.97072], [2.915311, 5.48682, 17.934484], [5.664838, 2.755471, 1.964937], [5.650993, 2.737312, 9.97072], [5.661191, 2.753036, 17.958517], [2.801903, 0.228047, 5.97996], [2.803996, 0.229015, 13.959008], [0.074009, 2.986472, 5.978961], [0.072007, 2.985688, 13.959008], [0.064051, 2.961022, 21.981342], [1.267383, 1.598569, 23.706486], [1.243903, 1.615774, 31.761666], [1.243462, 1.616826, 39.852703], [4.119293, 1.258668, 24.282986], [4.105403, 1.245726, 32.333344], [4.105317, 1.24604, 40.421863], [4.027712, 1.172487, 0.344259], [1.625829, 4.480985, 23.712599], [1.617597, 4.477274, 31.761666], [1.617929, 4.477998, 39.850065], [4.455225, 4.135081, 24.304619], [4.479097, 4.107226, 32.333344], [4.479523, 4.107569, 40.42099], [4.459317, 4.114274, 0.285673], [0.388257, 0.079006, 25.995501], [0.38416, 0.076092, 34.069889], [0.38479, 0.07271, 42.159461], [2.473182, 2.930912, 25.999018], [2.47734, 2.937592, 34.069889], [2.4785, 2.942104, 42.158483], [1.247407, 1.613257, 28.302154], [1.243903, 1.615774, 36.378113], [1.248511, 1.614971, 44.460155], [4.109981, 1.249328, 27.732415], [4.105403, 1.245726, 35.806434], [4.110565, 1.251303, 43.881436], [1.616555, 4.475446, 28.299779], [1.617597, 4.477274, 36.378113], [1.613614, 4.472602, 44.468506], [4.478177, 4.109157, 27.730889], [4.479097, 4.107226, 35.806434], [4.477822, 4.110891, 43.897636], [5.322837, 5.695315, 21.951017], [5.336951, 5.645626, 30.031068], [5.33884, 5.646908, 38.114658], [5.32267, 5.656026, 46.206824], [3.248557, 2.785267, 30.031792], [3.24566, 2.785408, 38.114658], [3.266563, 2.765671, 46.205745], [-0.006175, -0.005869, 23.975824], [0.0, 0.0, 32.047505], [8.5e-05, 0.000493, 40.136741], [2.875305, 2.864085, 23.984096], [2.8615, 2.8615, 32.047505], [2.861851, 2.862248, 40.136292], [2.838741, 2.844881, -0.008358], [0.001064, 0.000114, 28.013557], [0.0, 0.0, 36.092274], [-0.001416, 0.005268, 44.182659], [2.862375, 2.861876, 28.015234], [2.8615, 2.8615, 36.092274], [2.864919, 2.860354, 44.18045], [2.890408, 5.577236, 26.0047], [2.892675, 5.571609, 34.069889], [2.891893, 5.572061, 42.1566], [5.69427, 2.710972, 26.004018], [5.691825, 2.710109, 34.069889], [5.693151, 2.712792, 42.15604], [2.828681, 0.138264, 21.957065], [2.831726, 0.151748, 30.031698], [2.830325, 0.151391, 38.114658], [2.827598, 0.14759, 46.199746], [0.030514, 3.013067, 30.031277], [0.031175, 3.012891, 38.114658], [0.036597, 3.032987, 46.176007]]}}, "run_times": ["r²SCAN relaxation of a strained layer in the DFT code, 4 runs (20 atoms): 24 to 74 s each on 16 vCPUs (AMD EPYC, Intel Xeon).", "r²SCAN bands and permittivity of a strained layer in the DFT code, 2 runs (20 atoms): 63 to 126 s each on 16 vCPUs (AMD EPYC, Intel Xeon).", "r²SCAN, HSE06, dielectric-dependent hybrid and spin–orbit levels of a strained layer in the DFT code, 2 runs (20 atoms): 184 to 238 s each on 16 vCPUs (Intel Xeon).", "r²SCAN relaxation of the superlattice (120 atoms): 163 s on 16 vCPUs (AMD EPYC)."]}